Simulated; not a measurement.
{"property": "capture of carriers at a defect's level", "host": "bixbyite In₂O₃", "formula": "In2O3", "space_group": "Ia-3", "defect": "N on a site of O next to Zn on a site of In", "symbol": "N_O–Zn_In", "level": "(+3/+2)", "lies_on": "site 2 of In's 2 kinds (6 O at a mean 2.19 Å in the crystal)", "method": "Every value is calculated by DFT, and not measured, in our plane-wave PAW DFT code. Each is under its method's name: the screened hybrid HSE06; DD-r²SCAN, which is r²SCAN with a share of 1/ε∞ = 0.232 of unscreened exact exchange; the middle-range hybrid HISS; or plain r²SCAN, whose gap is too narrow. The cell has 160 sites, on r²SCAN's lattice, with one mean-value k-point and smooth cutoffs centred on 510 eV (HSE06 and HISS) and 540 eV (DD-r²SCAN and r²SCAN). Each charge's start came from a search of many sites, shapes and spins in r²SCAN and HSE06, on an earlier build. HSE06 relaxed those starts. To find two states that a downhill path joins, one charge's structure is then given the other charge and relaxed. Each method relaxed both states at those spins, and followed each along the line through the minima, with closed shells kept unpolarised. Lower electronic states were searched for at both minima's structures, and not at the other points. The points take a looser SCF tolerance than the default, which moved a test's energy by under 0.2 meV. Where the carrier leaves its orbital on the defect, the difference of the two curves is extended as a straight line. Levels have Kumagai and Oba's correction (Phys. Rev. B 89, 195205), and count from that method's own band edges. The ions beyond the cell are added, as a second vibration that a point charge displaces, to the relaxation energies, Huang–Rhys factors, light, barriers and cross-sections. Cross-sections follow Alkauskas, Yan and Van de Walle (Phys. Rev. B 90, 075202), on each method's anharmonic curves. All take HSE06's electron–phonon coupling with the bands within 26 meV of the edge, uncorrected for the cell's charge, and a point charge's Sommerfeld factor at HSE06's harmonic mean mass. That analysis is by our own code. There is no spin–orbit coupling, dispersion term, vibrational entropy or narrowing of the gap by vibrations.", "lab_check": {"result": "This kind missed most of the marks that were set before it was compared with measurements. Only its levels passed. The figures are HSE06's, mostly for Si, Ge and GaN, and no gate oxide or silicon nitride was checked.", "levels": "Passed in HSE06 and DD-r²SCAN, and missed in the other two. 55 of 57 were found, and missed by 0.13 eV on average (10% of the gap), and by up to 0.67. DD-r²SCAN's missed by 0.13, HISS's by 0.18 and r²SCAN's by 0.28. Differences within a host missed by 0.14 eV, which is 90% of their mean size, though those over 0.2 eV had the right sign in 93% of pairs. The only three in oxides (Ga₂O₃ and ZnO) were all about 0.4 eV too shallow (34 to 71% of their depth). HSE06's gaps of GaN and AlN are 8% too narrow, and the other hybrids' 5 to 16% too wide. Oxides' gaps may be further off.", "relaxation_energies": "Missed. 20 were too large by 0.17 eV on average (53% of the measured mean), as an offset and not a factor, and the other hybrids' were larger still. In GaN about 0.07 eV of that comes from how the measured ones are defined. Changes within a host were good to 28%, and those over 0.1 eV had the right sign in 96% of pairs. Ten phonon energies were 37% too low, largely as they leave out the ions beyond the cell.", "light": "Missed. All 16 energies were too low, by 0.45 eV on average (17%; DD-r²SCAN's missed by 12% and HISS's by 11%) and by up to 1.3 in ZnO, though changes over 0.2 eV within a host all had the right sign. Ten widths in GaN were within 11% on average, but their order was unreliable.", "cross_sections": "Missed badly. 30 of 44 got a value. The 16 that release under three times their relaxation energy were off by a median factor of 10, and by up to 10⁵. The other 14 were off by a median factor of about 6,000, and by up to 10¹⁰ or more, nearly all too low, as were all 7 at attractive centres.", "barriers": "Missed. The cross-sections' own had a value for only 11, which missed by 0.02 eV on average, or as much as their size. Of the 16 classical barriers on the curves, 8 were under 0.1 eV, and the rest were 0.12 to 2.3 eV. So a high barrier or a small cross-section here doesn't show that the real capture is slow."}, "known_error": "A random sample, of 69 levels of 25 defects, was repeated in HSE06 in a cell about twice as large, at one k-point. In gaps over 2 eV the levels moved by 0.3% of the gap on average, the relaxation energies by 1.5% of their mean and the barriers by 5% of theirs. In narrower gaps those were 1.3%, 7% and 27%, the last mostly in a few cases. Cross-sections typically moved under twofold, but at worst by over 10⁵ (in Ge). By the later, fuller set of those repeats, about one in nine distances between the minima, and one in seven Huang–Rhys factors, moved by 10% or more. Searching 26 crossings in all coordinates changed their barriers by about 20% of their mean, and lowered 5 by over 0.1 eV. In a small cell, VASP's HSE06 repeated 172 sums of the two relaxation energies to 0.3% of their mean in the wider gaps, and to 0.5% in the narrower. In one more it ended in another electronic state, and was 55% higher. A barrier that rests on an extended curve is rough. Searching 61 defects again, with three times the random moves, found a lower state at 7 of their 183 stable charges (4%).", "definitions": "Q is the mass-weighted distance along the straight line from the higher charge's minimum (x = 0) to the lower's (x = 1). A charge's relaxation energy is its energy at the other's structure above its own minimum. Its phonon energy is from the cell's curvature along Q about that minimum, and its Huang–Rhys factor counts the phonons in its relaxation. A barrier on the curves is the least classical energy at which the two states meet, with the carrier at its band's edge. Tunnelling or a crossing off the line can make a real activation energy far lower, and a repulsive centre's field adds to it. Marcus's is (released − λ)²/4λ, for the mean relaxation energy λ, where the two are within twofold. A capture is inverted if it releases more than the final charge's relaxation energy. Light's energies are vertical ones, between the level and that band's edge. They're given where they lie in the gap and both charges keep the carrier on the defect, and don't show that it glows. A width is at half height, for a Gaussian. It takes one vibration along the line for all those in the cell, and so is narrower than they would give wherever soft and stiff ones both take part. A cross-section is for direct capture by many phonons alone, into one final structure, and is the coefficient over √(3kT/m), with the density-of-states mass. It leaves out capture through excited or hydrogen-like states, other vibrations, Auger capture and light, so a real one can be far larger. The carrier is taken to be in its band, though many oxides trap holes by themselves. A host's atom between the sites, with an empty site beside it, has sometimes just swung aside by about 1 Å, with its bonds whole. A small v is a vacancy.", "notes_with_values_in_HSE06_unless_they_name_another_method": ["In this host HSE06 traps a hole with no defect, about 0.12 eV from its band's edge. So a defect binds one only by as much as its level is deeper than that.", "Some of these results are doubtful; see the notes after them."], "band_gap_eV": {"HSE06": 2.6, "DD-r²SCAN": 3.52, "HISS": 3.55, "r²SCAN": 1.67}, "level_above_valence_band_eV": {"HSE06": 0.13, "DD-r²SCAN": 0.39, "HISS": 0.5, "r²SCAN": -0.5}, "distance_between_the_minima_u½Å": {"HSE06": 4.62, "DD-r²SCAN": 4.36, "HISS": 3.71, "r²SCAN": 4.06}, "longest_move_of_an_atom_Å": {"HSE06": 0.68, "DD-r²SCAN": 0.61, "HISS": 0.28, "r²SCAN": 0.62}, "part_of_each_relaxation_energy_from_ions_beyond_the_cell_eV": 0.22, "states": [{"charge": 3, "net_spin_μB": 1, "structure_in_HSE06": "One Zn lies 0.81 Å from a 6-fold site of In, with 4 O at 1.94 to 2.10 Å and 1 N at 2.24 Å. One N lies between the sites, with 1 O at 1.15 Å and 1 Zn at 2.24 Å. A 4-fold site of O is empty, 2.76 Å from the Zn and 1.22 Å from the N. Those two atoms are 2.24 Å apart. Of the host's other atoms, these have drawn apart: In–O from 2.18 to 2.90 Å and In–O from 2.23 to 3.14 Å.", "relaxation_is_a_rough_one_from_an_extended_curve_in": "HSE06 and r²SCAN", "relaxation_energy_eV": {"HSE06": 0.93, "DD-r²SCAN": 0.86, "HISS": 1.23, "r²SCAN": 0.56}, "phonon_energy_meV": {"HSE06": 19, "DD-r²SCAN": 20, "HISS": 26, "r²SCAN": 14}, "Huang_Rhys_factor": {"HSE06": 41.0, "DD-r²SCAN": 35.0, "HISS": 42.0, "r²SCAN": 28.0}}, {"charge": 2, "net_spin_μB": 2, "structure_in_HSE06": "One Zn lies 0.52 Å from a 6-fold site of In, with 5 O at 1.98 to 2.41 Å and 1 N at 2.20 Å. One N lies 0.97 Å from a 4-fold site of O, with 1 O at 1.24 Å and 1 Zn at 2.20 Å. Those two atoms are 2.20 Å apart. Of the host's other atoms, these have drawn apart: In–O from 2.23 to 3.10 Å.", "relaxation_energy_eV": {"HSE06": 1.66, "DD-r²SCAN": 1.62, "HISS": 1.45, "r²SCAN": 1.31}, "phonon_energy_meV": {"HSE06": 26, "DD-r²SCAN": 27, "HISS": 29, "r²SCAN": 26}, "Huang_Rhys_factor": {"HSE06": 57.0, "DD-r²SCAN": 55.0, "HISS": 45.0, "r²SCAN": 45.0}}], "electron_capture": {"reaction": "N_O–Zn_In(+3) + e⁻ → N_O–Zn_In(+2)", "centre": "attractive", "energy_released_eV": {"HSE06": 2.47, "DD-r²SCAN": 3.13, "HISS": 3.04, "r²SCAN": 2.17}, "barrier_rests_on_an_extended_curve_in": "HSE06, DD-r²SCAN, HISS and r²SCAN", "barrier_on_the_curves_eV": {"HSE06": 0.09}, "Marcus's_barrier_eV": {"HSE06": 0.27, "DD-r²SCAN": 0.71, "HISS": 0.54}, "emitted_light_eV": {"HSE06": 0.81, "DD-r²SCAN": 1.5, "HISS": 1.59, "r²SCAN": 0.86}, "its_width_at_0_K_eV": {"HSE06": 0.52, "DD-r²SCAN": 0.53, "HISS": 0.5, "r²SCAN": 0.53}, "doubts_on_the_cross_section": "An attractive centre often captures much faster through its hydrogen-like states.", "direct_multiphonon_cross_section_at_300_K_cm²": {"HSE06": 1.9e-15, "DD-r²SCAN": 3e-18, "r²SCAN": 1.2e-15}, "its_range_among_the_hybrids_in_decades": 2.8, "in_HSE06": {"coupling_eV_per_u½Å": 0.035, "coupling_taken_at": "N_O–Zn_In(+3)", "Sommerfeld_factor_at_300_K": 22.0, "coefficient_at_300_K_cm³_per_s": 4.7e-08, "cross_section_cm²": {"150 K": 7.6e-16, "450 K": 2.7e-15}, "its_activation_energy_near_300_K_eV": 0.03}}, "hole_capture": {"reaction": "N_O–Zn_In(+2) + h⁺ → N_O–Zn_In(+3)", "centre": "repulsive", "energy_released_eV": {"HSE06": 0.13, "DD-r²SCAN": 0.39, "HISS": 0.5, "r²SCAN": -0.5}, "barrier_rests_on_an_extended_curve_in": "DD-r²SCAN", "Marcus's_barrier_eV": {"HSE06": 0.26, "DD-r²SCAN": 0.15, "HISS": 0.13}, "absorbed_light_that_frees_the_carrier_eV": {"HSE06": 1.79, "DD-r²SCAN": 2.02, "HISS": 1.96, "r²SCAN": 0.8}, "doubts_on_the_cross_section": "The coupling along the line is very weak, as it is where symmetry forbids it, so other vibrations, or a band just past the edge, may carry the capture. A point charge overstates the repulsion of so heavy or weakly screened a carrier.", "direct_multiphonon_cross_section_at_300_K_cm²": {"HSE06": "under 1e-24", "DD-r²SCAN": "under 1e-24", "r²SCAN": "under 1e-24"}, "in_HSE06": {"coupling_eV_per_u½Å": 0.0034, "coupling_taken_at": "N_O–Zn_In(+3)", "Sommerfeld_factor_at_300_K": 2.3e-10}}, "agreement_between_methods": {"the_level_lies": {"in the gap's lower half": "HSE06, DD-r²SCAN and HISS", "outside the gap": "r²SCAN"}, "the_lower_barrier_on_the_curves_is": {"the electron's": "HSE06 and r²SCAN", "the hole's": "DD-r²SCAN and HISS"}, "the_electron's_capture_is": {"inverted": "HSE06, DD-r²SCAN, HISS and r²SCAN"}, "the_hole's_capture_is": {"not inverted": "HSE06, DD-r²SCAN, HISS and r²SCAN"}, "range_of_λ_among_the_hybrids_as_percent_of_its_mean": 7}, "atoms_in_HSE06": {"orbital_that_takes_the_carrier": "By Löwdin's projections at x = 0.5 and one k-point, which can make like atoms differ, it has 48% on N1 (mostly p), 27% on O1 (mostly p) and 9% on O5 (mostly p), and 2% on the half of the atoms that is furthest from the defect.", "columns": "atom | place at x = 0, in Å from the defect's middle | move to x = 1, in Å | moments at x = 0 and 1, in μB | Bader charges likewise", "nearest_atoms": ["Zn1 | 0.21 0.64 -1.48 | 0.07 -0.07 0.28 | 0.03 0.06 | 1.33 1.35", "N1 | 0.46 -0.11 0.61 | -0.50 0.33 0.33 | 0.54 1.08 | 0.33 -0.14", "O1 | 0.98 0.86 0.95 | -0.20 0.27 0.14 | 0.34 0.59 | -0.54 -0.68", "O2 | -1.20 -0.64 -1.87 | 0.04 0.00 0.03 | 0.02 0.02 | -1.29 -1.30", "O3 | 1.73 1.82 -1.82 | -0.01 -0.02 0.02 | 0.00 0.00 | -1.29 -1.30", "O4 | -1.06 2.19 -1.52 | 0.02 -0.03 0.01 | 0.00 0.00 | -1.30 -1.30", "O5 | 1.57 -0.96 -1.39 | 0.07 -0.04 -0.12 | -0.02 0.01 | -1.23 -1.30", "In1 | -1.96 -2.03 -0.42 | 0.01 0.01 0.00 | 0.00 0.01 | 1.94 1.94", "In2 | 0.36 -2.12 2.34 | -0.01 0.09 -0.04 | 0.02 0.04 | 1.94 1.95", "In3 | -2.42 0.36 2.37 | 0.07 -0.02 -0.03 | 0.00 0.04 | 1.93 1.95", "O6 | -3.23 -0.90 0.82 | -0.02 -0.01 0.00 | 0.00 0.01 | -1.30 -1.30", "O7 | -1.04 -0.94 3.43 | -0.01 -0.01 0.08 | 0.00 0.02 | -1.29 -1.29", "O8 | -1.10 -3.17 1.21 | 0.00 0.02 0.00 | 0.00 0.00 | -1.29 -1.30", "In4 | 0.30 -2.00 -2.87 | 0.01 0.02 -0.02 | 0.00 0.00 | 1.97 1.98", "In5 | 2.86 0.25 -2.85 | -0.02 -0.01 -0.02 | 0.00 0.00 | 1.97 1.97", "O9 | -1.08 1.81 3.14 | -0.05 0.02 0.09 | 0.00 0.01 | -1.30 -1.30", "In6 | 0.28 3.30 2.35 | -0.02 -0.06 -0.02 | 0.00 0.02 | 1.94 1.97", "In7 | -1.92 3.15 4.78 | -0.01 0.00 0.01 | 0.00 0.00 | 1.97 1.97"]}, "curves_in_HSE06": {"columns": "x | Q in u½Å | the cell's energy in eV above its own minimum, of N_O–Zn_In(+3) | of N_O–Zn_In(+2). Brackets mark a point that the curve leaves out, as one charge's electrons are changing their state there or before it, and a dash one that wasn't obtained.", "points": ["-1.38 | -6.37 | 2.549 | –", "-1.06 | -4.91 | 1.431 | –", "-0.75 | -3.49 | 0.650 | –", "-0.40 | -1.83 | 0.159 | (2.413)", "0.00 | 0.00 | 0.000 | 1.437", "0.17 | 0.77 | 0.025 | 1.034", "0.33 | 1.54 | 0.097 | 0.686", "0.50 | 2.31 | 0.212 | 0.401", "0.67 | 3.08 | 0.361 | 0.185", "0.83 | 3.85 | 0.517 | 0.048", "1.00 | 4.62 | (0.654) | 0.000", "1.29 | 5.95 | (0.898) | 0.158", "1.55 | 7.18 | – | 0.626", "1.81 | 8.35 | – | 1.437", "2.05 | 9.47 | – | 2.655"]}, "host_crystal": {"primitive_cell_Å": ["5.0785 5.0785 5.0785", "5.0785 -5.0785 -5.0785", "-5.0785 5.0785 -5.0785"], "supercell_matrix": [[-1, 1, 0], [-1, -1, -2], [-1, -2, -1]], "nearest_image_Å": 14.4, "means_over_directions_in_r²SCAN": {"optical_permittivity": 4.31, "static_permittivity": 10.5, "mean_longitudinal_optical_phonon_meV": 70}, "masses_of_one_band_and_valley_in_HSE06": {"electron": {"density_of_states": 0.22, "harmonic_mean": 0.22}, "hole": {"density_of_states": 5.0, "harmonic_mean": 4.4}}}, "notes_on_the_results": {"notes_with_values_in_HSE06_unless_they_name_another_method": ["This N_O–Zn_In(+3) lies 1.13 eV above the lowest that was found at that charge, and so is metastable. The level between the two charges' lowest states is at 1.26 eV from the valence band's edge.", "In N_O–Zn_In(+3), N has left its site.", "In HSE06, DD-r²SCAN and r²SCAN an atom moves by over 0.6 Å, so one straight vibration describes the change only roughly.", "In DD-r²SCAN and HISS the carrier changes its orbital on the defect between the minima. The curves keep to one orbital, so barriers beyond that change are less sure.", "In HISS an atom ended over 0.25 Å from its start, so the values are for another structure than HSE06's.", "In r²SCAN the level lies outside the gap, so one of the two charges would give up its carrier to a band.", "With no defect, this host traps two holes in HSE06 as an O–O bond, and this level is little deeper than that, if at all. "]}, "run_times": ["HSE06 relaxation and search for lower electronic states in our DFT code, 4 runs (160 atoms): 28 to 55 s each on one H100.", "HSE06 in our DFT code: both charges' relaxations, the points of both curves, and the searches for lower electronic states (160 atoms): 271 s on one H100.", "HSE06 relaxation of the perfect supercell, and band edges in the primitive cell, in our DFT code (160 atoms): 18 s on one H200.", "HSE06 electron–phonon couplings with the band edges in our DFT code (160 atoms): 309 s on one H100.", "DD-r²SCAN in our DFT code: both charges' relaxations, the points of both curves, and the searches for lower electronic states (160 atoms): 518 s on one H100.", "DD-r²SCAN relaxation of the perfect supercell, and band edges in the primitive cell, in our DFT code (160 atoms): 17 s on one H100.", "HISS in our DFT code: both charges' relaxations, the points of both curves, and the searches for lower electronic states (160 atoms): 422 s on one H100.", "HISS relaxation of the perfect supercell, and band edges in the primitive cell, in our DFT code (160 atoms): 38 s on one H200.", "r²SCAN in our DFT code: both charges' relaxations, the points of both curves, and the searches for lower electronic states (160 atoms): 1,697 s on 32 vCPUs (AMD EPYC 9755).", "r²SCAN relaxation of the perfect supercell, and band edges in the primitive cell, in our DFT code (160 atoms): 28 s on 32 vCPUs (AMD EPYC)."]}